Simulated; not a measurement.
{"formula": "BaY2Ni4Ga2", "space_group": "C2/m", "property": "orbital make-up of the electronic states", "method": {"name": "r²SCAN, with Löwdin's projections of the states", "program": "our DFT code", "known_error": "In our tests on 61 crystals, our DFT code and VASP agreed within 0.05 eV on a centre and 1 point on a share nine times in ten, but another choice of orbitals often changes a share by 10 to 60% of itself, and typically moves a centre by 0.1 eV, or by 0.3 for an early metal's d and 0.7 for a metal's p."}, "notes": ["Our DFT code projects the states on free atoms' orbitals, made orthogonal by Löwdin's method, and our own script averages over energy, so counts and shares are approximate.", "A shell's centre is the mean energy of the middle 80% of its filled states, over all its element's atoms, and its marks are the means around their 10% and 90% points. Its count includes its share of the bonds, so a formally empty shell has one too.", "Energies are from the Fermi level, and states are counted down to −12 eV, or −17 for Ba 5p, Y 4d, Ga 4s and Ga 4p. A shell may have gaps between its marks, so its centre is a mean and needn't be a level. Weight in a distant band can pull a mark far out, and the centre too.", "Densities of states are of both spins, and are converged to about 5%, except beside narrow peaks and in dips. Those at the Fermi level are averaged over about 0.1 eV, so beside a steep edge they take in its tail.", "The rest of the states lies in shells that aren't named, such as most elements' outer s, or in no orbital, as between the atoms. Most metals' empty p shells aren't projected on, so their neighbours' counts and shares take in part of that weight.", "The empty d shell of Ba is projected on for the shares, and not for the counts.", "The d shells of Ba and Y are wide enough to take in part of the neighbours' states, so their weight in the filled states and at the Fermi level can be too high.", "These states are calculated without spin–orbit coupling, which would split Ba 5p."], "structure": {"cell": {"a": 10.571, "b": 4.121, "c": 8.011, "beta": 99.56}, "sites": [["Ba", "2a", 0, 0, 0], ["Y", "4i", 0.3761, 0, 0.611], ["Ni", "4i", 0.0922, 0, 0.6227], ["Ni", "4i", 0.2552, 0, 0.909], ["Ga", "4i", 0.317, 0, 0.228]], "relaxed_in": "r²SCAN", "starting_structure": "a calculated one from the Open Quantum Materials Database"}, "values": {"filled_shells": {"Ba 5p": {"electrons_per_atom": 5.9, "centre_eV": -13.55, "lower_mark_eV": -13.8, "upper_mark_eV": -12.4}, "Y 4d": {"electrons_per_atom": 2.1, "centre_eV": -2.11, "lower_mark_eV": -5.3, "upper_mark_eV": -0.3}, "Ni 3d": {"electrons_per_atom": 8.9, "centre_eV": -1.83, "lower_mark_eV": -2.8, "upper_mark_eV": -0.9}, "Ga 4s": {"electrons_per_atom": 1.3, "centre_eV": -6.89, "lower_mark_eV": -8.0, "upper_mark_eV": -3.1}, "Ga 4p": {"electrons_per_atom": 2.7, "centre_eV": -2.63, "lower_mark_eV": -4.8, "upper_mark_eV": -0.4}}, "states_at_the_fermi_level_per_eV_per_atom": 0.68, "mean_states_per_eV_per_atom_in_ranges_from_the_fermi_level": {"−1.5 to 0 eV": 1.05, "−0.3 to 0 eV": 0.64, "0 to 0.3 eV": 0.61, "0 to 1.5 eV": 0.7}, "shares_at_the_fermi_level_percent": {"Ni 3d": 39, "Y 4d": 24, "Ga 4p": 19, "Ba 5d": 7, "Ga 4s": 1, "the rest": 10}, "states_at_the_fermi_level_per_eV_per_atom_of_its_element": {"Ba 5d": 0.44, "Y 4d": 0.72, "Ni 3d": 0.59, "Ga 4s": 0.027, "Ga 4p": 0.6}}, "ground_state": {"method": "r²SCAN", "program": "our DFT code", "energy_above_hull_meV_per_atom": 83, "magnetic_order": "none"}, "notes_on_the_results": {"notes": ["Within 1.5 eV of the Fermi level the density of states, per eV and atom and averaged over about 0.1 eV, is highest (2.31) at the lower end of that range. Within 1.5 eV of the Fermi level it is lowest (0.56) at +0.10 eV."]}, "run_times": {"this_property": ["Our DFT code, r²SCAN single point with density of states, 2 runs (9 atoms, 405 k-points, 2,601-point k-mesh for the density of states): 44 to 57 s each on 16 vCPUs (AMD EPYC).", "Of these, the runs added for the analysis of the shells (methods run: r²SCAN) used 12 vCPU-minutes.", "Of these, the runs added for the analysis of the Fermi level (methods run: r²SCAN) used 15 vCPU-minutes.", "A calculation may also rest on runs that weren't added for it."]}}